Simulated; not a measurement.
{"step": "AlH(EtCp)* → AlH* + (EtCp)*", "abbreviations": {"EtCp": "ethylcyclopentadienyl, C7H9"}, "face": "NiAl(100)", "about": "Part of a network of reactions for the thermal atomic layer deposition of NiAl on itself. The slab was cut from the crystal at rev-vdW-DF2's lattice (a = 2.881 Å), and is 8.6 Å thick, with its lowest 57% of atoms held and Al outermost. In rev-vdW-DF2 its surface energy is 26% above that of the lowest face that was tried, (110), at chemical potentials midway between those of the film's equilibria with its two neighbouring solids. In rev-vdW-DF2's tests of this slab with Cl, CO and an adatom, a finer k-mesh than the energies' moved an energy of adsorption by up to 0.02 eV (1.4%), a wider cell (where the site was the same) by 0.007 eV (0.4%), and more held layers by 0.03 eV (1.9%), where the percentages are of those energies' mean size.", "method": "Plane-wave PAW DFT in our DFT code. rev-vdW-DF2 made the structures and vibrations, from starts that learned potentials proposed, and r²SCAN+rVV10, optB88-vdW and RPBE are single points on those structures. optB88-vdW is close kin to rev-vdW-DF2, so their agreement shows little, and RPBE has no dispersion, so it binds large fragments too weakly. A star marks what is adsorbed. Each fragment is alone in its cell on a clean face, where a film that grows is crowded and rough. Energies are electronic, with no zero-point energy unless they say so. The slab is Al48Ni36, with its lowest 48 atoms held, in a cell of 1.00 nm² by 27.5 Å, with a dipole correction. Its k-mesh is 2×2 shifted for structures and 3×3 shifted for energies, which are extrapolated from a Gaussian smearing of 0.2 eV. Each energy had a search for lower electronic states. rev-vdW-DF2's also tested for a magnet, and the other methods have spin only where it found one. Wavenumbers are with the slab held still, so by the reduced mass the stretch of a bond to one of its atoms is too low, by up to about half where that atom is much the lighter. Reactants and products are each at their lowest found, and apart, from runs that aren't among those timed here. Atoms count as bonded within 1.22 times the sum of their covalent radii plus 0.1 Å, and hollows of different stacking aren't told apart.", "search": "The learned potential PET-MAD began 32 scans, and refined the lowest, which it also tried at 24 other places. Another learned potential climbed from 32 copies of the lowest tops. A second search began from a low pose of AlH(EtCp)* that DFT had relaxed. DFT tried 3 of the lowest paths, and a lower one may exist. Moves between sites and conformers are taken to be faster than the step. One calculator jumped between all these structures, which is the likely cause of any warning on its trajectory's energy.", "known_errors": ["Against 15 barriers of small molecules on Ru, Rh, Ir and NiAl, derived from measurements (three are those of functionals that match molecular beams, one of them RPBE), the mean absolute error was 0.41 eV (46% of the mean size) in rev-vdW-DF2, 0.50 (55%) in r²SCAN+rVV10, 0.35 (39%) in optB88-vdW and 0.16 (18%) in RPBE. On average rev-vdW-DF2 put the 7 from the gas 0.56 eV (77%) too low, the 5 splittings on the surface 0.29 eV (31%) too low and the 3 recombinations 0.28 eV (22%) too high. In rev-vdW-DF2, 29 differences between them of over 0.2 eV (0.87 on average) were 58% off, and 86% had the right sign. So rev-vdW-DF2 missed our pass mark (0.2 eV and 25%, with differences under 50% off and 85% right in sign). RPBE met it. Trends between faces are barely tested. No measured case had a halogen, a precursor or a large ligand, or was on Mo or a silicide.", "In all 26 whole reactions that were checked against tabulated enthalpies (of metal halides, carbonyls and RuO₄), all four methods put the way from the gaseous precursor to the film too far uphill, by a mean 1.6 to 1.9 eV a molecule (47% to 57% of the mean size). Their spread doesn't show this error, and how it's shared among the steps is unknown.", "A random 162 steps were searched again on PET-MAD alone, about three times as hard and from another seed. In rev-vdW-DF2 its top was over 0.1 eV lower (about 14% of a typical barrier) in 24, and that much higher in 11. Only 10 of the lower ones were converged saddles that lead to the products, and those were at most 0.5 eV lower.", "As a test of the program alone, VASP made r²SCAN+rVV10 single points on the same structures for 1099 steps of smaller fragments without spin. Its barriers differed from our DFT code's by a mean 0.004 eV (0.6% of their mean size), and by at most 0.03."], "outcome": "On the lowest proposed path DFT found no saddle, and its start relaxed straight to the products. The top is no stationary point: DFT relaxed it with its reacting coordinates held where PET-MAD's path was highest, and with springs on any other bond within the adsorbate that was about to part. Its distances from the slab were held too, as a first relaxation slid away from that point or was otherwise unsound.", "top_above_the_reactants_eV": {"rev-vdW-DF2": 0.59, "r²SCAN+rVV10": 0.6, "optB88-vdW": 0.61, "RPBE": 0.49, "range": "0.12 eV, 21% of their mean size (0.02 eV without RPBE)"}, "reaction_energy_eV": {"rev-vdW-DF2": -0.76, "r²SCAN+rVV10": -0.8, "optB88-vdW": -0.77, "RPBE": -1.11, "range": "0.35 eV, 41% of their mean size (0.04 eV without RPBE)", "signs": "agree"}, "rates": {"about": "By transition-state theory, at kT/h over the highest in free energy of the top and the two sides, with no tunnelling, diffusion or count of equivalent paths. Where two fragments meet, a constant is per site, and is to be multiplied by both coverages. The adsorbate's atoms vibrate harmonically on a rigid slab, with imaginary modes and those under 50 cm⁻¹ raised to that, which understates the entropy of what is loosely bound.", "°C": [200, 300, 400], "forward": {"rev-vdW-DF2_zero_point_change_to_the_top_eV": -0.03, "rev-vdW-DF2_prefactor_over_the_top_at_300_°C_per_s": "2.6e+13", "log10_rate_constant_per_s": {"rev-vdW-DF2": [7.4, 8.5, 9.3], "r²SCAN+rVV10": [7.3, 8.4, 9.2], "optB88-vdW": [7.2, 8.3, 9.1], "RPBE": [8.4, 9.4, 10.0], "range": [1.2, 1.1, 0.9], "range_without_RPBE": [0.2, 0.2, 0.2]}}, "backward": {"rev-vdW-DF2_zero_point_change_to_the_top_eV": -0.02, "rev-vdW-DF2_prefactor_over_the_top_at_300_°C_per_s": "2.7e+12", "log10_rate_constant_per_s": {"rev-vdW-DF2": [-1.7, 0.8, 2.5], "r²SCAN+rVV10": [-2.2, 0.4, 2.2], "optB88-vdW": [-2.1, 0.5, 2.3], "RPBE": [-4.4, -1.4, 0.6], "range": [2.7, 2.2, 1.9], "range_without_RPBE": [0.5, 0.4, 0.3]}}}, "in_rev-vdW-DF2": {"apart": {"AlH(EtCp)*": "Al to 4 Al; C to 1 Al (×4); H to 1 Al", "AlH*": "Al to 4 Al", "(EtCp)*": "C to 1 Al (×4)"}, "along_the_path": {"top": {"eV_against_the_top_on_the_structures_mesh": 0.0, "parting_Al1–C10_Å": 2.54, "bonded": "Al to 3 Al; C to 1 Al (×4)"}, "after": {"eV_against_the_top_on_the_structures_mesh": -1.21, "parting_Al1–C10_Å": 4.65, "bonded": "Al to 4 Al; C to 1 Al (×4)"}}, "at_the_top": {"bonds_to_the_slab_Å": {"Al1–Al(s)": [2.55, 2.58, 3.15], "C10–Al(s)": [2.12], "C12–Al(s)": [2.06], "C14–Al(s)": [2.03], "C16–Al(s)": [2.21]}, "own_bonds_Å": {"C2–C6": 1.53, "C6–C9": 1.5, "Al1–C10": 2.54, "C9–C10": 1.46, "C10–C12": 1.57, "C12–C14": 1.58, "C9–C16": 1.4, "C14–C16": 1.52, "Al1–H18": 1.61}, "bader_charge_e": "not given, as its basins were doubtful", "work_function_eV": {"clean": 4.22, "with_it": 3.88}, "largest_move_of_a_slab_atom_Å": 0.14, "wavenumbers_cm-1": "46 76 82 123 138 157 173 213 239 256 271 339 385 421 438 521 531 570 587 680 725 762 799 828 857 911 943 972 982 1023 1043 1049 1134 1162 1197 1226 1236 1285 1311 1362 1372 1433 1439 1446 1779 2717 2882 2886 2907 2911 2944 2980 3016 3033", "structure_Å": "Al1 0.00 0.00 1.99; C2 -0.17 4.26 3.45; H3 0.23 5.21 3.84; H4 0.50 3.93 2.64; H5 -0.11 3.51 4.25; C6 -1.61 4.45 2.97; H7 -2.25 4.82 3.78; H8 -1.62 5.27 2.21; C9 -2.26 3.24 2.37; C10 -1.57 2.00 2.04; H11 -0.78 1.82 2.79; C12 -2.68 0.90 1.87; H13 -2.68 0.23 2.75; C14 -4.05 1.71 1.84; H15 -4.72 1.38 2.66; C16 -3.63 3.15 2.07; H17 -4.33 3.89 2.48; H18 -0.05 -0.01 3.59; Al(s) -0.93 2.29 0.04; Al(s) 1.51 0.80 0.06; Al(s) -0.19 -1.67 0.07; Al(s) -2.57 -0.05 0.05; Al(s) -4.97 1.55 0.04; Al(s) -3.40 3.93 0.01"}}, "notes_on_the_results": {"doubts": ["AlH(EtCp)* has a ring that lies on the slab, and holds its Al by only one carbon, so it's well on the way to splitting."]}, "run_times": ["a search for a fragment's poses with the learned potential PET-MAD (102 atoms): 754 s on 16 vCPUs (AMD EPYC).", "a search for a step's saddles with the learned potential PET-MAD, 2 runs (102 atoms): 657 to 1,910 s each on 16 vCPUs (AMD EPYC, Intel Xeon).", "rev-vdW-DF2 search for a saddle and its ends in our DFT code, with the learned potential PET-MAD choosing the steps, 4 runs (102 atoms): 151 to 1,966 s each on 16 vCPUs (AMD EPYC, Intel Xeon).", "rev-vdW-DF2 relaxation of a slab in our DFT code (84 atoms): 53 s on 16 vCPUs (Intel Xeon).", "rev-vdW-DF2 single point on a slab in our DFT code, with a search for lower electronic states, 3 runs (84 to 102 atoms): 37 to 386 s each on 16 vCPUs (AMD EPYC, Intel Xeon).", "r²SCAN+rVV10 single point on a slab in our DFT code, with a search for lower electronic states, 2 runs (84 to 102 atoms): 130 to 422 s each on 16 vCPUs (AMD EPYC, Intel Xeon).", "optB88-vdW single point on a slab in our DFT code, with a search for lower electronic states, 2 runs (84 to 102 atoms): 73 to 107 s each on 16 vCPUs (Intel Xeon).", "RPBE single point on a slab in our DFT code, with a search for lower electronic states, 2 runs (84 to 102 atoms): 44 to 117 s each on 16 vCPUs (Intel Xeon).", "searches for saddles and their ends with a learned potential, and not DFT (102 atoms): 23 s on one shared H100.", "rev-vdW-DF2 relaxation of a held top in our DFT code, with the learned potential PET-MAD choosing the steps, 2 runs (102 atoms): 75 to 79 s each on 16 vCPUs (AMD EPYC, Intel Xeon).", "rev-vdW-DF2 force constants of an adsorbate by finite differences in our DFT code, 3 runs (102 atoms): 595 to 1,154 s each on 16 vCPUs (Intel Xeon)."]}